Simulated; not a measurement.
{"formula": "C12H15NO", "space_group": "P2_1", "property": "Bader charges", "method": {"name": "r²SCAN+rVV10, with Bader's analysis of the density", "program": "our DFT code", "known_error": "In our tests on over 100 crystals, our DFT code's and VASP's mean charges of an element differed by 0.01 e in the median, and by about 0.3 e at most, in perchlorates, where our DFT code's match a calculation with all the electrons."}, "notes": ["Sites are numbered by element in the order of the structure's list, and are given only where an element's atoms differ by 0.05 e or more.", "A Bader charge is not an oxidation state: in a salt it's usually smaller, and in an alloy it also counts how the atoms share the space.", "Our own script averages the atoms' charges, and gives any maximum of the density on a bond between two like atoms of a non-metal or metalloid to those atoms.", "The remaining notes are on the crystal's structure and ground state.", "In a crystal of molecules, the gap in r²SCAN+rVV10 was typically 35 to 45% narrower than by G₀W₀ in our tests."], "structure": {"cell": {"a": 7.15, "b": 6.384, "c": 10.873, "beta": 101.88}, "sites": [["C", "2a", 0.0051, 0, 0.2555], ["C", "2a", 0.0424, 0.1048, 0.7673], ["C", "2a", 0.0999, 0.347, 0.9565], ["C", "2a", 0.108, 0.3244, 0.8155], ["C", "2a", 0.1131, 0.0417, 0.6495], ["C", "2a", 0.1581, 0.9882, 0.3482], ["C", "2a", 0.2792, 0.2405, 0.0301], ["C", "2a", 0.3246, 0.3538, 0.821], ["C", "2a", 0.3305, 0.0449, 0.6755], ["C", "2a", 0.367, 0.4072, 0.6039], ["C", "2a", 0.4069, 0.2665, 0.7118], ["C", "2a", 0.4234, 0.2645, 0.9474], ["H", "2a", 0.0339, 0.7844, 0.0257], ["H", "2a", 0.0464, 0.6543, 0.7789], ["H", "2a", 0.0555, 0.1473, 0.5717], ["H", "2a", 0.0613, 0.8854, 0.6188], ["H", "2a", 0.1136, 0.5958, 0.2482], ["H", "2a", 0.1062, 0.5126, 0.9806], ["H", "2a", 0.0979, -0.0089, 0.8416], ["H", "2a", 0.2155, 0.8408, 0.389], ["H", "2a", 0.2299, 0.1299, 0.3879], ["H", "2a", 0.2598, 0.0721, 0.043], ["H", "2a", 0.3331, 0.3059, 0.1234], ["H", "2a", 0.3558, 0.5222, 0.8321], ["H", "2a", 0.3871, -0.0115, 0.5959], ["H", "2a", 0.3869, 0.9417, 0.7553], ["H", "2a", 0.437, 0.7625, 0.2572], ["O", "2a", 0.4073, 0.7234, 0.0243], ["N", "2a", 0.3372, 0.5186, 0.5184]], "relaxed_in": "r²SCAN+rVV10", "starting_structure": "a measured one from the Crystallography Open Database"}, "values": {"mean_charges_e": {"C": 0.16, "H": 0.04, "O": -1.22, "N": -1.31}, "charges_of_unlike_sites_e": {"C1": -0.09, "C2": 0.01, "C3": 0.0, "C4": 0.06, "C5": 0.02, "C6": -0.09, "C7": -0.05, "C8": -0.03, "C9": 0.02, "C10": 0.95, "C11": 0.12, "C12": 1.03, "H1": 0.02, "H2": 0.02, "H3": 0.02, "H4": 0.02, "H5": 0.01, "H6": 0.03, "H7": -0.01, "H8": 0.07, "H9": 0.05, "H10": 0.07, "H11": 0.05, "H12": 0.07, "H13": 0.06, "H14": -0.01, "H15": 0.09}, "mean_basin_volumes_Å3": {"C": 8.5, "H": 6.4, "O": 17.8, "N": 23.3}}, "ground_state": {"method": "r²SCAN+rVV10", "program": "our DFT code", "energy_above_hull_meV_per_atom": 173, "magnetic_order": "none"}, "notes_on_the_results": {"notes": ["The remaining notes are on the crystal's structure and ground state.", "Its volume ends 5% smaller than in the measured structure from which it began. The calculation leaves out thermal and zero-point expansion."]}, "run_times": {"this_property": ["Our DFT code, r²SCAN+rVV10 single point with Bader charges (58 atoms, 90 k-points): 40 s on 16 vCPUs (AMD EPYC)."]}}